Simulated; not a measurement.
{"series": "The Ir–Y system: Hall coefficients", "what_changes": "the structure, and the share of Y where the formulas differ", "about": "These values are gathered from the members' own records, and the series may have further members that aren't given here. A pair of members is compared in the methods that have both. The methods disagree on it if two put it in opposite orders, each by more than any stated margin, and it's otherwise too close to tell if one is within that margin. Signs are counted likewise. A percentage is null where the mean size is within the margin. Agreement between methods doesn't show that they're right.", "quantities": [{"quantity": "the mean weak-field Hall coefficient at 295 K, for equal mean free paths, in 1e-10 m³/C", "methods_and_checks": ["Plane-wave PAW DFT, on perfect crystals at zero pressure, some of which may really be disordered, or stable only at another pressure or temperature. The main method is r²SCAN. Every method takes the main one's 0 K lattice. The transport is semiclassical, and the scattering isn't calculated: all states are assumed to have equal paths. The mean is a third of the Hall tensor's trace, and is negative for electrons. Our Hall coefficients missed their lab check, which was fixed beforehand for equal paths. In 15 nonmagnetic compounds at room temperature, two of them silicides and none an aluminide, the main method's differed from the measured ones by a median 59%, with one sign wrong, and 5 of 14 elements' signs were wrong too. For equal times the compounds' differed by 57%, with no sign wrong. With the phonons' own scattering they differed by 39%, with no sign wrong, in the 14 that gave a value. Most of the measurements are of films or were read off figures, and three doubtful ones were left out. Other studies of three of our worst misses, which we looked for only afterwards, differ from those used by up to tenfold and lie nearer to ours, so these figures may overstate our errors up to twofold."], "members": [{"member": "YIr3 (R-3m)", "note": "In HSE06 the program warned of a possible lower state, with a gap or unpaired spins, though true metals can get that warning too. None was searched for. In r²SCAN its bands' parts of the mean Hall coefficient for equal paths nearly cancel, so unequal scattering could change even its sign.", "r²SCAN": 0.869, "PBEsol": 0.756, "LAK": 1.44, "HSE06": 1.03, "r²SCAN with spin–orbit coupling": 1.71}, {"member": "YIr2 (Fd-3m)", "note": "In HSE06 the program warned of a possible lower state, with a gap or unpaired spins, though true metals can get that warning too. None was searched for. The mean Hall coefficient's sign depends on the scattering: r²SCAN's for equal paths is the opposite of that for equal times, and so may be wrong.", "r²SCAN": 6.39, "PBEsol": 5.42, "LAK": 6.21, "HSE06": 6.19, "r²SCAN with spin–orbit coupling": -0.202}, {"member": "Y5Ir3 (P6_3/mcm)", "note": "In r²SCAN the search found a spin-polarised state 0.1 meV an atom lower, with next to no net moment on any atom. It wasn't taken, so the values are those of the state without spin. r²SCAN tends to overstate metals' magnetism, so the real crystal may have no such state. In HSE06 the program warned of a possible lower state, with a gap or unpaired spins, though true metals can get that warning too. None was searched for. In r²SCAN its bands' parts of the mean Hall coefficient for equal paths nearly cancel, so unequal scattering could change even its sign.", "r²SCAN": -4.55, "PBEsol": -4.28, "LAK": -3.93, "HSE06": -3.4, "r²SCAN with spin–orbit coupling": 4.65}, {"member": "Y5Ir2 (C2/c)", "note": "In HSE06 the program warned of a possible lower state, with a gap or unpaired spins, though true metals can get that warning too. None was searched for. For a field along at least one axis, the Hall coefficient's sign depends on the scattering. In r²SCAN its bands' parts of the mean Hall coefficient for equal paths nearly cancel, so unequal scattering could change even its sign. In r²SCAN with spin–orbit coupling the Hall tensor's terms change sharply with energy, which our row of energies may not resolve, so at 295 K it may be 10% off or more.", "r²SCAN": -2.48, "PBEsol": -2.35, "LAK": -3.1, "HSE06": -1.28, "r²SCAN with spin–orbit coupling": -0.547}, {"member": "Y3Ir (Pnma)", "note": "In HSE06 the program warned of a possible lower state, with a gap or unpaired spins, though true metals can get that warning too. None was searched for. For a field along at least one axis, the Hall coefficient's sign depends on the scattering. In r²SCAN its bands' parts of the mean Hall coefficient for equal paths nearly cancel, so unequal scattering could change even its sign. In r²SCAN with spin–orbit coupling the Hall tensor's terms change sharply with energy, which our row of energies may not resolve, so at 295 K it may be 10% off or more.", "r²SCAN": 0.461, "PBEsol": 1.16, "LAK": -0.772, "HSE06": -2.01, "r²SCAN with spin–orbit coupling": 0.738}], "agreement": {"margin": 0.05, "all methods": {"on_each_member's_sign": {"agree": 2, "disagree": 3}, "on_each_pair's_order": {"agree": 2, "disagree": 8}}, "PBEsol against r²SCAN": {"on_each_member's_sign": {"agree": 5, "disagree": 0}, "on_each_pair's_order": {"agree": 9, "disagree": 1}, "mean_difference": 0.0032, "mean_absolute_difference_as_percent_of_the_mean_size": 14.8, "mean_absolute_difference_in_changes_between_members_as_percent_of_their_mean_size": 14.7}, "LAK against r²SCAN": {"on_each_member's_sign": {"agree": 4, "disagree": 1}, "on_each_pair's_order": {"agree": 10, "disagree": 0}, "mean_difference": -0.168, "mean_absolute_difference_as_percent_of_the_mean_size": 21.9, "mean_absolute_difference_in_changes_between_members_as_percent_of_their_mean_size": 19.4}, "HSE06 against r²SCAN": {"on_each_member's_sign": {"agree": 4, "disagree": 1}, "on_each_pair's_order": {"agree": 9, "disagree": 1}, "mean_difference": -0.032, "mean_absolute_difference_as_percent_of_the_mean_size": 35.1, "mean_absolute_difference_in_changes_between_members_as_percent_of_their_mean_size": 34.5}, "r²SCAN with spin–orbit coupling against r²SCAN": {"on_each_member's_sign": {"agree": 3, "disagree": 2}, "on_each_pair's_order": {"agree": 4, "disagree": 6}, "mean_difference": 1.13, "mean_absolute_difference_as_percent_of_the_mean_size": 127.7, "mean_absolute_difference_in_changes_between_members_as_percent_of_their_mean_size": 131.8}}}, {"quantity": "the mean weak-field Hall coefficient at 295 K, for equal relaxation times, in 1e-10 m³/C", "methods_and_checks": ["Plane-wave PAW DFT, on perfect crystals at zero pressure, some of which may really be disordered, or stable only at another pressure or temperature. The main method is r²SCAN. Every method takes the main one's 0 K lattice. The transport is semiclassical, and the scattering isn't calculated: all states are assumed to have equal times. The mean is a third of the Hall tensor's trace, and is negative for electrons. Our Hall coefficients missed their lab check, which was fixed beforehand for equal paths. In 15 nonmagnetic compounds at room temperature, two of them silicides and none an aluminide, the main method's differed from the measured ones by a median 59%, with one sign wrong, and 5 of 14 elements' signs were wrong too. For equal times the compounds' differed by 57%, with no sign wrong. With the phonons' own scattering they differed by 39%, with no sign wrong, in the 14 that gave a value. Most of the measurements are of films or were read off figures, and three doubtful ones were left out. Other studies of three of our worst misses, which we looked for only afterwards, differ from those used by up to tenfold and lie nearer to ours, so these figures may overstate our errors up to twofold."], "members": [{"member": "YIr3 (R-3m)", "note": "In HSE06 the program warned of a possible lower state, with a gap or unpaired spins, though true metals can get that warning too. None was searched for. In r²SCAN its bands' parts of the mean Hall coefficient for equal paths nearly cancel, so unequal scattering could change even its sign.", "r²SCAN": 2.65, "PBEsol": 2.46, "LAK": 3.35, "HSE06": 3.2, "r²SCAN with spin–orbit coupling": 4.79}, {"member": "YIr2 (Fd-3m)", "note": "In HSE06 the program warned of a possible lower state, with a gap or unpaired spins, though true metals can get that warning too. None was searched for. The mean Hall coefficient's sign depends on the scattering: r²SCAN's for equal paths is the opposite of that for equal times, and so may be wrong.", "r²SCAN": -1.24, "PBEsol": -3.14, "LAK": -2.27, "HSE06": -2.12, "r²SCAN with spin–orbit coupling": -15.9}, {"member": "Y5Ir3 (P6_3/mcm)", "note": "In r²SCAN the search found a spin-polarised state 0.1 meV an atom lower, with next to no net moment on any atom. It wasn't taken, so the values are those of the state without spin. r²SCAN tends to overstate metals' magnetism, so the real crystal may have no such state. In HSE06 the program warned of a possible lower state, with a gap or unpaired spins, though true metals can get that warning too. None was searched for. In r²SCAN its bands' parts of the mean Hall coefficient for equal paths nearly cancel, so unequal scattering could change even its sign.", "r²SCAN": -1.72, "PBEsol": -2.2, "LAK": -1.4, "HSE06": -0.77, "r²SCAN with spin–orbit coupling": 4.06}, {"member": "Y5Ir2 (C2/c)", "note": "In HSE06 the program warned of a possible lower state, with a gap or unpaired spins, though true metals can get that warning too. None was searched for. For a field along at least one axis, the Hall coefficient's sign depends on the scattering. In r²SCAN its bands' parts of the mean Hall coefficient for equal paths nearly cancel, so unequal scattering could change even its sign. In r²SCAN with spin–orbit coupling the Hall tensor's terms change sharply with energy, which our row of energies may not resolve, so at 295 K it may be 10% off or more.", "r²SCAN": -4.94, "PBEsol": -4.38, "LAK": -5.06, "HSE06": -3.54, "r²SCAN with spin–orbit coupling": -3.67}, {"member": "Y3Ir (Pnma)", "note": "In HSE06 the program warned of a possible lower state, with a gap or unpaired spins, though true metals can get that warning too. None was searched for. For a field along at least one axis, the Hall coefficient's sign depends on the scattering. In r²SCAN its bands' parts of the mean Hall coefficient for equal paths nearly cancel, so unequal scattering could change even its sign. In r²SCAN with spin–orbit coupling the Hall tensor's terms change sharply with energy, which our row of energies may not resolve, so at 295 K it may be 10% off or more.", "r²SCAN": 10.0, "PBEsol": 11.7, "LAK": 6.42, "HSE06": 8.15, "r²SCAN with spin–orbit coupling": -3.49}], "agreement": {"margin": 0.05, "all methods": {"on_each_member's_sign": {"agree": 3, "disagree": 2}, "on_each_pair's_order": {"agree": 6, "disagree": 4}}, "PBEsol against r²SCAN": {"on_each_member's_sign": {"agree": 5, "disagree": 0}, "on_each_pair's_order": {"agree": 9, "disagree": 1}, "mean_difference": -0.062, "mean_absolute_difference_as_percent_of_the_mean_size": 23.5, "mean_absolute_difference_in_changes_between_members_as_percent_of_their_mean_size": 24.1}, "LAK against r²SCAN": {"on_each_member's_sign": {"agree": 5, "disagree": 0}, "on_each_pair's_order": {"agree": 9, "disagree": 1}, "mean_difference": -0.742, "mean_absolute_difference_as_percent_of_the_mean_size": 28.0, "mean_absolute_difference_in_changes_between_members_as_percent_of_their_mean_size": 28.9}, "HSE06 against r²SCAN": {"on_each_member's_sign": {"agree": 5, "disagree": 0}, "on_each_pair's_order": {"agree": 9, "disagree": 1}, "mean_difference": 0.034, "mean_absolute_difference_as_percent_of_the_mean_size": 27.4, "mean_absolute_difference_in_changes_between_members_as_percent_of_their_mean_size": 24.3}, "r²SCAN with spin–orbit coupling against r²SCAN": {"on_each_member's_sign": {"agree": 3, "disagree": 2}, "on_each_pair's_order": {"agree": 6, "disagree": 4}, "mean_difference": -3.79, "mean_absolute_difference_as_percent_of_the_mean_size": 181.7, "mean_absolute_difference_in_changes_between_members_as_percent_of_their_mean_size": 165.0}}}, {"quantity": "the transverse magnetoresistance at 295 K, in 10 T and for a path of 10 nm, in %", "methods_and_checks": ["Plane-wave PAW DFT, on perfect crystals at zero pressure, some of which may really be disordered, or stable only at another pressure or temperature. The main method is r²SCAN. Every method takes the main one's 0 K lattice. The transport is semiclassical, and the scattering isn't calculated: all states are assumed to have equal paths. It's a mean over three axes at right angles, and has no lab check."], "members": [{"member": "YIr3 (R-3m)", "note": "In HSE06 the program warned of a possible lower state, with a gap or unpaired spins, though true metals can get that warning too. None was searched for.", "r²SCAN": 3.3, "PBEsol": 3.4, "LAK": 3.2, "HSE06": 3.1, "r²SCAN with spin–orbit coupling": 2.6}, {"member": "YIr2 (Fd-3m)", "note": "In HSE06 the program warned of a possible lower state, with a gap or unpaired spins, though true metals can get that warning too. None was searched for.", "r²SCAN": 4.7, "PBEsol": 4.8, "LAK": 4.5, "HSE06": 4.6, "r²SCAN with spin–orbit coupling": 2.3}, {"member": "Y5Ir3 (P6_3/mcm)", "note": "In r²SCAN the search found a spin-polarised state 0.1 meV an atom lower, with next to no net moment on any atom. It wasn't taken, so the values are those of the state without spin. r²SCAN tends to overstate metals' magnetism, so the real crystal may have no such state. In HSE06 the program warned of a possible lower state, with a gap or unpaired spins, though true metals can get that warning too. None was searched for.", "r²SCAN": 3.2, "PBEsol": 3.7, "LAK": 3.3, "HSE06": 3.7, "r²SCAN with spin–orbit coupling": 2.7}, {"member": "Y5Ir2 (C2/c)", "note": "In HSE06 the program warned of a possible lower state, with a gap or unpaired spins, though true metals can get that warning too. None was searched for.", "r²SCAN": 5.3, "PBEsol": 5.7, "LAK": 5.1, "HSE06": 4.5, "r²SCAN with spin–orbit coupling": 4.0}, {"member": "Y3Ir (Pnma)", "note": "In HSE06 the program warned of a possible lower state, with a gap or unpaired spins, though true metals can get that warning too. None was searched for.", "r²SCAN": 4.8, "PBEsol": 4.7, "LAK": 4.7, "HSE06": 4.8, "r²SCAN with spin–orbit coupling": 4.9}], "agreement": {"margin": 0.01, "all methods": {"on_each_member's_sign": {"agree": 5, "disagree": 0}, "on_each_pair's_order": {"agree": 4, "disagree": 6}}, "PBEsol against r²SCAN": {"on_each_member's_sign": {"agree": 5, "disagree": 0}, "on_each_pair's_order": {"agree": 8, "disagree": 2}, "mean_difference": 0.2, "mean_absolute_difference_as_percent_of_the_mean_size": 5.6, "mean_absolute_difference_in_changes_between_members_as_percent_of_their_mean_size": 26.3}, "LAK against r²SCAN": {"on_each_member's_sign": {"agree": 5, "disagree": 0}, "on_each_pair's_order": {"agree": 9, "disagree": 1}, "mean_difference": -0.1, "mean_absolute_difference_as_percent_of_the_mean_size": 3.3, "mean_absolute_difference_in_changes_between_members_as_percent_of_their_mean_size": 12.3}, "HSE06 against r²SCAN": {"on_each_member's_sign": {"agree": 5, "disagree": 0}, "on_each_pair's_order": {"agree": 7, "disagree": 3}, "mean_difference": -0.12, "mean_absolute_difference_as_percent_of_the_mean_size": 7.5, "mean_absolute_difference_in_changes_between_members_as_percent_of_their_mean_size": 49.1}, "r²SCAN with spin–orbit coupling against r²SCAN": {"on_each_member's_sign": {"agree": 5, "disagree": 0}, "on_each_pair's_order": {"agree": 6, "disagree": 4}, "mean_difference": -0.96, "mean_absolute_difference_as_percent_of_the_mean_size": 23.5, "mean_absolute_difference_in_changes_between_members_as_percent_of_their_mean_size": 101.8}}}]}